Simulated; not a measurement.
{"property": "adsorption energy beyond DFT", "adsorbate": "HCl", "adsorbate_name": "hydrogen chloride", "adsorbate_formula": "HCl", "surface": "a free sheet of graphene", "series": ["Adsorption of the hydrides of Si, P, S and Cl on a free sheet of graphene, changing the element", "Adsorption of the hydrogen halides on a free sheet of graphene, changing the halogen", "Adsorption of chlorinating gases on a free sheet of graphene, changing the gas", "Adsorption of HCl on layered materials, changing the material"], "definition": "The energy of the slab with one adsorbate, less those of the relaxed clean slab and the free adsorbate, so that a negative one means binding. It has no zero-point, thermal or spin–orbit term.", "slab": "The sheet has the bulk crystal's lattice, and one atom is held so that it can't drift. Its cell has 50 C, and one adsorbate on one side, which is 0.77 per nm².", "structures": "A value beyond DFT is from single points on r²SCAN+rVV10's lattice and structures, and not at its own minimum. The structure with the adsorbate is the lowest found in which it stays whole, from poses that learned potentials proposed. No atom of it is within bonding distance of the surface, and it has no ordinary hydrogen bond.", "methods": {"RPA": "Exact exchange and the RPA's correlation on PBEsol's orbitals, with PAW, cutoffs of 570 eV for the orbitals and 200 eV for the response, and the DFT code's own corrections for that cutoff and for the mesh. It takes the whole slab, without spin, in a cell 16 Å high, with a shifted 2×2 mesh, and the free adsorbate in a box. The slab has Fermi–Dirac smearing of 0.1 eV.", "the functionals": "Plane-wave PAW DFT, with a dipole correction and Gaussian smearing of 0.2 eV, extrapolated to none. r²SCAN+rVV10 relaxed the slabs at a cutoff of 570 eV with a shifted 3×3 mesh. rev-vdW-DF2 and RPBE-D3 are self-consistent single points on those structures, at 510 eV. D3 is the dftd3 library's, with zero damping for RPBE. The free adsorbate is in a box, at Γ with 0.01 eV of smearing. The DFT code's cutoffs are the middle of a smooth edge, and its single points have its search for lower electronic states. The slab's runs have no spin."}, "known_errors": {"beyond DFT": "This sort of face and adsorbate is unchecked against measurements. Against 7 measured energies of small molecules on graphite, RPA erred by 0.07 eV (24%) on average, nearly all by binding too weakly, which met our marks; r²SCAN+rVV10 erred by 0.01 eV (4%) in the same cases. In tests of convergence alone, a finer mesh or a higher response cutoff moved the RPA by 0.01 eV (1%) on average.", "the functionals": "Against 9 measured energies of hydrocarbons, N₂ and CO on graphite or graphene, r²SCAN+rVV10 passed our check. It missed them by 0.01 eV on average (3% of their mean), and changes between like cases by 0.02 eV (7%). The other methods' errors in the energies were 6% in rev-vdW-DF2 and 6% in RPBE-D3. None of those adsorbates had Cl, so this case counts as unchecked. In 76 adsorptions of molecules on silicon and, less often, its oxide and nitride, mostly weak ones, the mean differences from our values corrected to CCSD(T) were 8% (0.05 eV) for r²SCAN+rVV10, 10% for rev-vdW-DF2, 12% for ωB97M-V, 15% for RPBE-D3 and 17% for HSE06-D3. In 70 random cases, two searches that were at least as thorough as this one differed by over 0.05 eV in five (by up to 1.2 eV, or about 50%), and in a sixth only one of them found a minimum with the molecule whole. So a lower structure is missed in a few per cent or more. In 25 cases, 1.3 to 2 times the area moved the energy by 0.02 eV on average (1%), and 0.19 at most. In 27 cases on nine crystalline faces, a slab half as thick again moved it by 0.01 eV on average (1%) and 0.08 at most, but on rutile TiO₂(110) the thickness moved it by up to 0.3 eV (12%)."}, "adsorption_energy_eV": {"RPA": -0.12, "r²SCAN+rVV10": -0.16, "rev-vdW-DF2": -0.15, "RPBE-D3": -0.18}, "agreement": "All the methods agree on the sign.", "structure": {"about": "In Å, from the slab's nearest atom, with z along the outward normal.", "cell_ang": [[12.274, 0.0, 0.0], [-6.137, 10.629, 0.0], [0.0, 0.0, 17.0]], "adsorbate": ["Cl 1.08 -0.69 3.46", "H 0.56 -0.33 2.34"], "nearest_atoms_of_the_slab": ["C 0.00 0.00 0.00", "C 0.00 -1.42 0.00", "C 1.23 0.71 0.00", "C 1.23 -2.13 0.00", "C 2.46 0.00 0.00", "C -1.23 0.71 0.01", "C 2.46 -1.42 0.00", "C -1.23 -2.13 0.00", "C 1.23 2.13 0.01", "C -2.45 0.00 0.01", "C -1.23 2.13 0.01"]}, "run_times": ["the RPA on PBEsol's orbitals, in the DFT code, 3 runs (2 to 52 atoms): 21 to 90 s each on one H200."]}